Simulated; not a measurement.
{"formula": "Li6CoO4", "space_group": "P4_2/nmc", "property": "lattice thermal conductivity", "of": {"temperature_K": 600}, "method": {"name": "the phonons' Boltzmann equation with three-phonon, four-phonon and isotope scattering but none by spins, and wave-like tunnelling between branches, on forces from r²SCAN+U", "program": "The DFT code, phono3py 4.13 and FourPhonon 1.3, with our own scripts for the force constants", "known_error": "In our test of r²SCAN near 300 K on 7 crystals with such strongly damped phonons, it was typically a factor of 1.4 from the measured value, and mostly too low. None of those was a metal or a magnet, or held hydrogen."}, "notes": ["The crystal is taken as perfectly ordered, and any mixing of its elements on one kind of site, as in a solid solution, would usually lower the conductivity, and greatly if their masses differ widely.", "The conductivity is a mean over directions, for the perfect lattice as it is at 0 K, whether or not that survives to this temperature.", "The force constants were fitted to the forces in 32 randomly displaced supercells, with Born charges found by perturbation theory with PBEsol+U, on the crystal as relaxed in that, with a U of 3.32 eV on Co.", "The strongest bonds set the cubic forces' share, which says little of a loosely held atom.", "The carriers' medians are weighted by the heat that each mode carries, and that of the free path needn't be the product of the other two. These medians follow whichever modes still carry the heat, so more scattering can raise them.", "Branches are counted from the lowest at each wavevector.", "The phonons' mesh has 225 wavevectors, and a listed mode's share of the heat is that of all its equivalent wavevectors together. The modes nearest Γ also stand for the longer waves that the mesh misses, so their shares, and those of the lowest frequencies, depend on the mesh.", "Tunnelling between branches is in the conductivity, and is left out of the shares of the heat and of the medians.", "An element's sites are numbered in the order in which the structure lists them.", "The heat capacity and the diffusivity too are the vibrations' alone.", "Wavevectors q are in the reciprocal axes of the conventional cell.", "The remaining notes are on the crystal's structure and ground state.", "In our tests on oxides, the gap in r²SCAN with a U missed measured ones by 0.5 eV on average, and was about as often too wide as too narrow.", "r²SCAN+U can choose the wrong magnetic order, or give one to a crystal that really has none."], "caution": "Some of these results are doubtful; see the notes after them.", "values": {"conductivity_W_per_m_K": 3.2, "conductivity_by_axis_W_per_m_K": {"a": 3.0, "b": 3.0, "c": 3.4}, "isotopically_pure_conductivity_W_per_m_K": 3.2, "conductivity_in_100_nm_grains_W_per_m_K": 2.9, "conductivity_by_axis_within_one_100_nm_grain_W_per_m_K": {"a": 2.8, "b": 2.8, "c": 3.1}, "frequency_below_which_heat_is_carried_in_100_nm_grains_cm-1": {"50%": 99, "90%": 400}, "percent_of_heat_by_the_lowest_three_branches_in_100_nm_grains": 69, "lattice_thermal_diffusivity_mm2_per_s": 0.74, "isochoric_heat_capacity_MJ_per_m3_K": 4.27, "heat_carriers": {"median_free_path_nm": 8.1, "median_speed_km_per_s": 4.2, "median_lifetime_ps": 1.8, "percent_of_heat_capacity_that_carries_half_the_heat": 0.56}, "frequency_below_which_heat_is_carried_cm-1": {"50%": 97, "90%": 367}, "percent_of_heat_by_frequency_cm-1": {"0 to 50": 13, "50 to 100": 43, "100 to 150": 19, "150 to 200": 5, "200 to 250": 3, "250 to 300": 3, "300 to 350": 3, "350 to 400": 2, "400 to 450": 2, "450 to 500": 2, "over 500": 4}, "percent_of_heat_by_branch": {"1": 24, "2": 25, "3": 25, "4": 2, "5": 3, "6": 1, "7 to 66": 21}, "modes_that_carry_the_most_heat": [{"branch": 1, "at": "q = (1/5, 0, 0)", "equivalent_wavevectors": 4, "frequency_cm-1": 47, "speed_km_per_s": 4.4, "lifetime_ps": 11, "percent_of_heat": 7.5}, {"branch": 2, "at": "q = (1/5, 0, 1/9)", "equivalent_wavevectors": 8, "frequency_cm-1": 61, "speed_km_per_s": 4.4, "lifetime_ps": 5.9, "percent_of_heat": 6.4}, {"branch": 3, "at": "q = (0, 0, 1/9)", "equivalent_wavevectors": 2, "frequency_cm-1": 63, "speed_km_per_s": 7.4, "lifetime_ps": 8.6, "percent_of_heat": 5.9}, {"branch": 3, "at": "q = (1/5, 0, 0)", "equivalent_wavevectors": 4, "frequency_cm-1": 79, "speed_km_per_s": 7.3, "lifetime_ps": 3.1, "percent_of_heat": 5.8}, {"branch": 3, "at": "q = (1/5, 0, 1/9)", "equivalent_wavevectors": 8, "frequency_cm-1": 99, "speed_km_per_s": 6.8, "lifetime_ps": 1.8, "percent_of_heat": 4.7}, {"branch": 1, "at": "q = (1/5, 0, 1/9)", "equivalent_wavevectors": 8, "frequency_cm-1": 59, "speed_km_per_s": 4.2, "lifetime_ps": 3.8, "percent_of_heat": 3.8}, {"branch": 2, "at": "q = (1/5, 0, 0)", "equivalent_wavevectors": 4, "frequency_cm-1": 48, "speed_km_per_s": 4.6, "lifetime_ps": 3.8, "percent_of_heat": 2.9}, {"branch": 2, "at": "q = (1/5, 1/5, 1/9)", "equivalent_wavevectors": 8, "frequency_cm-1": 76, "speed_km_per_s": 4.2, "lifetime_ps": 3.1, "percent_of_heat": 2.7}], "heat_capacity_weighted_anharmonic_linewidth_percent_of_frequency": 6.7, "cubic_forces_at_classical_thermal_displacements_percent_of_harmonic": 29, "four_phonon_percent_of_heat_carrying_phonons_scattering": 13, "tunnelling_percent_of_conductivity": 32}, "structure": {"origin_choice": 2, "cell": {"a": 6.503, "c": 4.622}, "sites": [["Li", "4d", 0.25, 0.25, 0.2055], ["Li", "8f", 0.5318, 0.4682, 0.25], ["Co", "2a", 0.75, 0.25, 0.75], ["O", "8g", 0.25, 0.0142, 0.4666]], "relaxed_in": "r²SCAN+U (U = 2.3 eV on Co)", "starting_structure": "a calculated one from the Materials Project"}, "ground_state": {"method": "r²SCAN+U", "program": "dft", "energy_above_hull_meV_per_atom": 0, "magnetic_order": "antiferromagnetic"}, "notes_on_the_results": {"notes": ["The forces are those of the antiferromagnetic state that was calculated, at 0 K. Its spins or orbitals then have less symmetry than the crystal, so the fit averages the force constants over their domains, and misses the harmonic forces by 0.2%. Heat that the spins carry is left out, and so is their scattering of phonons. That scattering would lower the lattice's part, above all where the spins are disordered. In our test at 300 K, MnF₂, MnO and MnTe, and NiO and Fe₂O₃ with a U, came out at 0.7 to 1.4 times their measured conductivities, but Cr₂O₃ at 3.4 times.", "The conductivity would be 12% higher without four-phonon scattering, and unchanged in the relaxation-time approximation.", "Our own correction for the longest sound waves, which phono3py's mesh samples poorly, gives 12% of the conductivity.", "The grains' walls are taken to scatter every phonon. The conductivity in grains includes 1.0 W/(m K) of tunnelling, which was calculated again with the walls' scattering added to the modes' widths. The values by axis within one grain include tunnelling.", "Tunnelling isn't calculated again for the mean values without four-phonon scattering and with one isotope of each element, but is held at 1.0 W/(m K).", "By the fitted force constants, the lowest optical mode at Γ is 153 cm⁻¹, moving the atoms mostly along c, with 93% of its kinetic energy on Co; and the lowest mode of the waves that double the cell, at X, is 107 cm⁻¹, moving the atoms mostly perpendicular to c, with 49% of its kinetic energy on Co, 32% on O and 19% on Li (15% on Li2). A mode can be low because its atoms are heavy, so these shares needn't show which atom is held most loosely.", "At 600 K its phonons are strongly damped. Heat then also shifts their frequencies, which is left out, and can change the value by a third or more.", "A separate calculation of its harmonic spectrum, by frozen waves, found no imaginary mode at its own wavevectors.", "The remaining notes are on the crystal's structure and ground state.", "The lowest calculated mixture of competing phases rests on the fitted energy of Co, with which that metal's compounds are usually off by 0.1 eV for each of its atoms, and seldom by over 0.3. Alloys and other metal-rich compounds of Co are left out in r²SCAN+U, and one of them might lower the mixture."]}, "run_times": {"this_property": ["Drawing of randomly displaced supercells: 3 s on 4 vCPUs (AMD EPYC).", "r²SCAN+U single point, 36 runs (spin-polarised): from 24 s (176 atoms, 2 k-points) to 2.8 min (220 atoms, 2×2×2 k-mesh) on 16 vCPUs, summing to 31 min.", "PBEsol+U single point, 2 runs (44 atoms, 3×3×3 k-mesh, spin-polarised): 12 to 16 s each on 4 vCPUs (AMD EPYC).", "PBEsol+U single point (44 atoms, 5×5×5 k-mesh, spin-polarised): 13 s on 16 vCPUs (AMD EPYC).", "PBEsol+U search for the lowest filling of the orbitals (44 atoms, 2×2×2 k-mesh, spin-polarised, light settings): 52 s on 4 vCPUs (AMD EPYC).", "PBEsol+U relaxation (44 atoms, 3×3×3 k-mesh, spin-polarised, 5 steps): 12 s on 16 vCPUs (AMD EPYC).", "PBEsol+U single point with band energies, 2 runs (44 atoms, 5×5×5 k-mesh, spin-polarised): 13 s (bands at 3 k-points) and 27 s (bands at 44 k-points) on 16 vCPUs (AMD EPYC).", "PBEsol+U DFPT permittivity and Born charges with their ground state (44 atoms, 45 k-points, further k-points of its own for the field's response, spin-polarised): 56 s on 16 vCPUs (AMD EPYC).", "phono3py and FourPhonon, phonon Boltzmann transport with three-phonon scattering and randomly sampled four-phonon processes, after a fit of force constants to given forces (22 atoms, 225 three-phonon q-points): 2.6 min on 16 vCPUs (AMD EPYC).", "Together these used 9.5 vCPU-hours."]}}